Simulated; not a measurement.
{"material": "amorphous La₀.₈Nb₀.₂O₁.₇ on GaN", "family": "amorphous insulators on GaN and silicon carbide", "design": {"channel": "GaN", "host": "La", "guest": "Nb", "share": 0.2, "nitrogen": 0}, "what": "one periodic stack of partly crystallised La₀.₈Nb₀.₂O₁.₇ and GaN(0001), with two interfaces", "formula": "Ga120La29Nb7H18N120O70", "method": "Quenched from the melt with the learned potential PET-MAD, and partly relaxed in r²SCAN with the channel's inner planes held. The barriers use this stack's line-up, HSE06 edges for the channel, and dielectric-dependent PBE0 edges for the vibrating glass. The channel is two mirrored halves, whose backs are capped with hydrogen and face each other across a gap.", "check_against_measurements": {"summary": "Barriers for holes were compared with 18 photoemission values from three groups, mostly of simple oxides on GaN. A change of insulator within one group's values was 0.63 eV off, against 1.03 eV for predicting no change, but among the metal oxides alone it was hardly better than predicting no change. Barriers for electrons failed the same check (1.6 eV off, no better than no change), and oxynitrides, the interface's own dipole and the other properties are unchecked.", "properties": {"barrier for holes": {"bar": "missed, with an error in a change of 0.63 eV, where 0.5 was allowed and predicting no change gives 1.03", "least_change_taken_as_resolved": "0.65 eV"}}, "failed": {"barrier for electrons": "an error in a change of 1.63 eV, against a bar of 0.50 and 1.60 for predicting no change"}}, "known_limit": "Against 12 measured cases on GaN and SiC, ten of this method's conduction edges were within about 0.8 eV, as often high as low. MgO's was about 3 eV too low, and that of an oxide of Al and Ti 1.5 eV too high. So a change in the barrier for electrons between insulators was no better than predicting none.", "caveats": ["By our own rule, a cell is partly crystallised if its cations' strongest Bragg peak is over half a perfect crystal's. Glassy ones have 0.15 to 0.4 of it, and some lie between.", "The hybrid's gaps of these glasses can miss those of real films by about 2 eV either way. Silica's is 9.9 eV against a measured 8.9 (Afanas'ev and Stesmans, 2000), and MgO's barriers on GaN are 2.3 eV for holes and 0.1 for electrons, against a measured 1.2 and 2.8 (Supardan and colleagues, 2019)."], "against_photoemission": "This very pair wasn't compared. In the check's La₂O₃ on GaN, the barrier for holes is 0.97 eV below one group's measured value. This design may miss by another amount.", "quench_ps": 13.8, "partly_crystallised": true, "strongest_bragg_peak_of_the_cations": 0.629, "barriers_ev": {"electrons": 2.066, "holes": 0.208}, "r2scan_gap_at_one_k_point_ev": 2.052, "largest_force_left_ev_angstrom": 0.482, "structure_from_learned_potential": {"lattice_angstrom": [[9.567, 5.524, 0.0], [-9.567, 5.524, 0.0], [0.0, 0.0, 47.704]], "sites_fractional": [["Ga", 0.9985, 0.5025, 0.5811], ["Ga", 0.1597, 0.8275, 0.5875], ["Ga", 0.0194, 0.0106, 0.5856], ["Ga", 0.165, 0.3372, 0.5912], ["Ga", 0.3329, 0.6652, 0.5879], ["Ga", 0.309, 0.1535, 0.5878], ["Ga", 0.493, 0.4941, 0.5904], ["Ga", 0.6674, 0.8326, 0.5809], ["Ga", 0.4968, 0.0012, 0.587], ["Ga", 0.663, 0.3358, 0.5899], ["Ga", 0.832, 0.6726, 0.5896], ["Ga", 0.8332, 0.1665, 0.5906], ["N", 0.168, 0.6658, 0.5731], ["N", 0.3268, 0.9961, 0.5746], ["N", 0.1658, 0.182, 0.5714], ["N", 0.3316, 0.4993, 0.5752], ["N", 0.5004, 0.8347, 0.5742], ["N", 0.4895, 0.3238, 0.5769], ["N", 0.6614, 0.6616, 0.5748], ["N", 0.8394, 0.001, 0.5763], ["N", 0.6677, 0.1694, 0.5758], ["N", 0.8304, 0.5044, 0.5755], ["N", 0.9965, 0.8332, 0.5738], ["N", 0.9966, 0.3333, 0.5756], ["Ga", 0.1683, 0.6679, 0.5324], ["Ga", 0.3323, 1.0, 0.5335], ["Ga", 0.1676, 0.1695, 0.5321], ["Ga", 0.3328, 0.4987, 0.5344], ["Ga", 0.4983, 0.8332, 0.5327], ["Ga", 0.4981, 0.3318, 0.5348], ["Ga", 0.6656, 0.6637, 0.5332], ["Ga", 0.836, 0.0021, 0.5333], ["Ga", 0.6674, 0.1677, 0.5344], ["Ga", 0.8313, 0.5004, 0.5333], ["Ga", 0.9993, 0.8327, 0.5333], ["Ga", 0.0007, 0.3316, 0.5337], ["N", 0.0, 0.5, 0.5203], ["N", 0.1667, 0.8333, 0.5203], ["N", 0.0, 0.0, 0.5203], ["N", 0.1667, 0.3333, 0.5203], ["N", 0.3333, 0.6667, 0.5203], ["N", 0.3333, 0.1667, 0.5203], ["N", 0.5, 0.5, 0.5203], ["N", 0.6667, 0.8333, 0.5203], ["N", 0.5, 0.0, 0.5203], ["N", 0.6667, 0.3333, 0.5203], ["N", 0.8333, 0.6667, 0.5203], ["N", 0.8333, 0.1667, 0.5203], ["Ga", 0.0, 0.5, 0.4793], ["Ga", 0.1667, 0.8333, 0.4793], ["Ga", 0.0, 0.0, 0.4793], ["Ga", 0.1667, 0.3333, 0.4793], ["Ga", 0.3333, 0.6667, 0.4793], ["Ga", 0.3333, 0.1667, 0.4793], ["Ga", 0.5, 0.5, 0.4793], ["Ga", 0.6667, 0.8333, 0.4793], ["Ga", 0.5, 0.0, 0.4793], ["Ga", 0.6667, 0.3333, 0.4793], ["Ga", 0.8333, 0.6667, 0.4793], ["Ga", 0.8333, 0.1667, 0.4793], ["N", 0.1667, 0.6667, 0.4659], ["N", 0.3333, 1.0, 0.4659], ["N", 0.1667, 0.1667, 0.4659], ["N", 0.3333, 0.5, 0.4659], ["N", 0.5, 0.8333, 0.4659], ["N", 0.5, 0.3333, 0.4659], ["N", 0.6667, 0.6667, 0.4659], ["N", 0.8333, 1.0, 0.4659], ["N", 0.6667, 0.1667, 0.4659], ["N", 0.8333, 0.5, 0.4659], ["N", 0.0, 0.8333, 0.4659], ["N", 1.0, 0.3333, 0.4659], ["Ga", 0.1667, 0.6667, 0.4248], ["Ga", 0.3333, 1.0, 0.4248], ["Ga", 0.1667, 0.1667, 0.4248], ["Ga", 0.3333, 0.5, 0.4248], ["Ga", 0.5, 0.8333, 0.4248], ["Ga", 0.5, 0.3333, 0.4248], ["Ga", 0.6667, 0.6667, 0.4248], ["Ga", 0.8333, 1.0, 0.4248], ["Ga", 0.6667, 0.1667, 0.4248], ["Ga", 0.8333, 0.5, 0.4248], ["Ga", 0.0, 0.8333, 0.4248], ["Ga", 1.0, 0.3333, 0.4248], ["N", 0.0, 0.5, 0.4114], ["N", 0.1667, 0.8333, 0.4114], ["N", 0.0, 0.0, 0.4114], ["N", 0.1667, 0.3333, 0.4114], ["N", 0.3333, 0.6667, 0.4114], ["N", 0.3333, 0.1667, 0.4114], ["N", 0.5, 0.5, 0.4114], ["N", 0.6667, 0.8333, 0.4114], ["N", 0.5, 0.0, 0.4114], ["N", 0.6667, 0.3333, 0.4114], ["N", 0.8333, 0.6667, 0.4114], ["N", 0.8333, 0.1667, 0.4114], ["Ga", 0.0, 0.5, 0.3704], ["Ga", 0.1667, 0.8333, 0.3704], ["Ga", 0.0, 0.0, 0.3704], ["Ga", 0.1667, 0.3333, 0.3704], ["Ga", 0.3333, 0.6667, 0.3704], ["Ga", 0.3333, 0.1667, 0.3704], ["Ga", 0.5, 0.5, 0.3704], ["Ga", 0.6667, 0.8333, 0.3704], ["Ga", 0.5, 0.0, 0.3704], ["Ga", 0.6667, 0.3333, 0.3704], ["Ga", 0.8333, 0.6667, 0.3704], ["Ga", 0.8333, 0.1667, 0.3704], ["N", 0.1667, 0.6667, 0.357], ["N", 0.3333, 1.0, 0.357], ["N", 0.1667, 0.1667, 0.357], ["N", 0.3333, 0.5, 0.357], ["N", 0.5, 0.8333, 0.357], ["N", 0.5, 0.3333, 0.357], ["N", 0.6667, 0.6667, 0.357], ["N", 0.8333, 1.0, 0.357], ["N", 0.6667, 0.1667, 0.357], ["N", 0.8333, 0.5, 0.357], ["N", 0.0, 0.8333, 0.357], ["N", 1.0, 0.3333, 0.357], ["H", 0.3333, 1.0, 0.3356], ["H", 0.1667, 0.1667, 0.3356], ["H", 0.3333, 0.5, 0.3356], ["H", 0.5, 0.8333, 0.3356], ["H", 0.6667, 0.6667, 0.3356], ["H", 0.6667, 0.1667, 0.3356], ["H", 0.8333, 0.5, 0.3356], ["H", 0.0, 0.8333, 0.3356], ["H", 1.0, 0.3333, 0.3356], ["Ga", 0.0095, 0.5018, 0.0009], ["Ga", 0.1653, 0.8302, 0.9974], ["Ga", 0.0059, 0.0003, 0.999], ["Ga", 0.1711, 0.334, 0.0016], ["Ga", 0.3387, 0.6648, 0.0015], ["Ga", 0.3379, 0.1673, 0.0005], ["Ga", 0.4989, 0.4908, 0.002], ["Ga", 0.6702, 0.8414, 0.9991], ["Ga", 0.501, 0.0004, 0.0081], ["Ga", 0.6775, 0.3387, 0.0023], ["Ga", 0.8294, 0.6702, 0.9975], ["Ga", 0.8441, 0.1677, 0.9977], ["N", 0.1739, 0.671, 0.0135], ["N", 0.3315, 0.9969, 0.0133], ["N", 0.1718, 0.1663, 0.0135], ["N", 0.3364, 0.4979, 0.0149], ["N", 0.5022, 0.8342, 0.0144], ["N", 0.5058, 0.3283, 0.0152], ["N", 0.6632, 0.6683, 0.0125], ["N", 0.8396, 0.0015, 0.0128], ["N", 0.674, 0.1663, 0.0123], ["N", 0.8426, 0.5081, 0.0128], ["N", 0.0001, 0.832, 0.0122], ["N", 0.0018, 0.3325, 0.014], ["Ga", 0.1676, 0.668, 0.0543], ["Ga", 0.3304, 0.9991, 0.0551], ["Ga", 0.1668, 0.1663, 0.0545], ["Ga", 0.3335, 0.4993, 0.0553], ["Ga", 0.5005, 0.8312, 0.0556], ["Ga", 0.5002, 0.3325, 0.0554], ["Ga", 0.6669, 0.6672, 0.0539], ["Ga", 0.8346, 0.0003, 0.0539], ["Ga", 0.6701, 0.1685, 0.0551], ["Ga", 0.8357, 0.5029, 0.0543], ["Ga", 0.9997, 0.833, 0.0535], ["Ga", 0.0001, 0.3331, 0.0546], ["N", 0.0, 0.5, 0.0679], ["N", 0.1667, 0.8333, 0.0679], ["N", 0.0, 0.0, 0.0679], ["N", 0.1667, 0.3333, 0.0679], ["N", 0.3333, 0.6667, 0.0679], ["N", 0.3333, 0.1667, 0.0679], ["N", 0.5, 0.5, 0.0679], ["N", 0.6667, 0.8333, 0.0679], ["N", 0.5, 0.0, 0.0679], ["N", 0.6667, 0.3333, 0.0679], ["N", 0.8333, 0.6667, 0.0679], ["N", 0.8333, 0.1667, 0.0679], ["Ga", 0.0, 0.5, 0.1089], ["Ga", 0.1667, 0.8333, 0.1089], ["Ga", 0.0, 0.0, 0.1089], ["Ga", 0.1667, 0.3333, 0.1089], ["Ga", 0.3333, 0.6667, 0.1089], ["Ga", 0.3333, 0.1667, 0.1089], ["Ga", 0.5, 0.5, 0.1089], ["Ga", 0.6667, 0.8333, 0.1089], ["Ga", 0.5, 0.0, 0.1089], ["Ga", 0.6667, 0.3333, 0.1089], ["Ga", 0.8333, 0.6667, 0.1089], ["Ga", 0.8333, 0.1667, 0.1089], ["N", 0.1667, 0.6667, 0.1223], ["N", 0.3333, 1.0, 0.1223], ["N", 0.1667, 0.1667, 0.1223], ["N", 0.3333, 0.5, 0.1223], ["N", 0.5, 0.8333, 0.1223], ["N", 0.5, 0.3333, 0.1223], ["N", 0.6667, 0.6667, 0.1223], ["N", 0.8333, 1.0, 0.1223], ["N", 0.6667, 0.1667, 0.1223], ["N", 0.8333, 0.5, 0.1223], ["N", 0.0, 0.8333, 0.1223], ["N", 1.0, 0.3333, 0.1223], ["Ga", 0.1667, 0.6667, 0.1633], ["Ga", 0.3333, 1.0, 0.1633], ["Ga", 0.1667, 0.1667, 0.1633], ["Ga", 0.3333, 0.5, 0.1633], ["Ga", 0.5, 0.8333, 0.1633], ["Ga", 0.5, 0.3333, 0.1633], ["Ga", 0.6667, 0.6667, 0.1633], ["Ga", 0.8333, 1.0, 0.1633], ["Ga", 0.6667, 0.1667, 0.1633], ["Ga", 0.8333, 0.5, 0.1633], ["Ga", 0.0, 0.8333, 0.1633], ["Ga", 1.0, 0.3333, 0.1633], ["N", 0.0, 0.5, 0.1767], ["N", 0.1667, 0.8333, 0.1767], ["N", 0.0, 0.0, 0.1767], ["N", 0.1667, 0.3333, 0.1767], ["N", 0.3333, 0.6667, 0.1767], ["N", 0.3333, 0.1667, 0.1767], ["N", 0.5, 0.5, 0.1767], ["N", 0.6667, 0.8333, 0.1767], ["N", 0.5, 0.0, 0.1767], ["N", 0.6667, 0.3333, 0.1767], ["N", 0.8333, 0.6667, 0.1767], ["N", 0.8333, 0.1667, 0.1767], ["Ga", 0.0, 0.5, 0.2178], ["Ga", 0.1667, 0.8333, 0.2178], ["Ga", 0.0, 0.0, 0.2178], ["Ga", 0.1667, 0.3333, 0.2178], ["Ga", 0.3333, 0.6667, 0.2178], ["Ga", 0.3333, 0.1667, 0.2178], ["Ga", 0.5, 0.5, 0.2178], ["Ga", 0.6667, 0.8333, 0.2178], ["Ga", 0.5, 0.0, 0.2178], ["Ga", 0.6667, 0.3333, 0.2178], ["Ga", 0.8333, 0.6667, 0.2178], ["Ga", 0.8333, 0.1667, 0.2178], ["N", 0.1667, 0.6667, 0.2312], ["N", 0.3333, 1.0, 0.2312], ["N", 0.1667, 0.1667, 0.2312], ["N", 0.3333, 0.5, 0.2312], ["N", 0.5, 0.8333, 0.2312], ["N", 0.5, 0.3333, 0.2312], ["N", 0.6667, 0.6667, 0.2312], ["N", 0.8333, 1.0, 0.2312], ["N", 0.6667, 0.1667, 0.2312], ["N", 0.8333, 0.5, 0.2312], ["N", 0.0, 0.8333, 0.2312], ["N", 1.0, 0.3333, 0.2312], ["H", 0.3333, 1.0, 0.2526], ["H", 0.1667, 0.1667, 0.2526], ["H", 0.3333, 0.5, 0.2526], ["H", 0.5, 0.8333, 0.2526], ["H", 0.6667, 0.6667, 0.2526], ["H", 0.6667, 0.1667, 0.2526], ["H", 0.8333, 0.5, 0.2526], ["H", 0.0, 0.8333, 0.2526], ["H", 1.0, 0.3333, 0.2526], ["O", 0.9591, 0.7212, 0.7665], ["La", 0.5795, 0.6541, 0.9396], ["O", 0.1049, 0.022, 0.8641], ["La", 0.3512, 0.3518, 0.8821], ["O", 0.0863, 0.8517, 0.814], ["O", 0.4958, 0.446, 0.9645], ["O", 0.7265, 0.1487, 0.8784], ["La", 0.4947, 0.8381, 0.7751], ["O", 0.3335, 0.3714, 0.732], ["O", 0.5755, 0.164, 0.8266], ["La", 0.6494, 0.1684, 0.652], ["O", 0.3801, 0.7447, 0.6892], ["O", 0.4225, 0.8889, 0.8509], ["O", 0.362, 0.6424, 0.9637], ["O", 0.1552, 0.8335, 0.9591], ["O", 0.4923, 0.1117, 0.6905], ["O", 0.2101, 0.1624, 0.8125], ["La", 0.9827, 0.6479, 0.8501], ["O", 0.833, 0.1523, 0.6286], ["La", 0.3368, 0.5152, 0.6584], ["La", 0.6173, 0.8238, 0.7067], ["La", 0.9596, 0.341, 0.8764], ["O", 0.8246, 0.7026, 0.6274], ["O", 0.8272, 0.2827, 0.7646], ["O", 0.1551, 0.3291, 0.6293], ["La", 0.2291, 0.5102, 0.7312], ["O", 0.8752, 0.9829, 0.8373], ["Nb", 0.5335, 0.5577, 0.8193], ["La", 0.2365, 0.1945, 0.7619], ["O", 0.8009, 0.6732, 0.9593], ["La", 0.9855, 0.1957, 0.6673], ["La", 0.9493, 0.6183, 0.934], ["O", 0.5491, 0.6053, 0.6867], ["O", 0.4628, 0.6711, 0.7431], ["O", 0.6008, 0.7577, 0.8137], ["La", 0.6865, 0.0366, 0.9257], ["La", 0.6583, 0.0106, 0.8384], ["O", 0.5546, 0.3021, 0.756], ["O", 0.0095, 0.7986, 0.901], ["O", 0.1702, 0.3411, 0.963], ["O", 0.5576, 0.9735, 0.7356], ["O", 0.331, 0.6667, 0.6258], ["Nb", 0.1403, 0.7744, 0.7815], ["O", 0.1975, 0.1887, 0.9171], ["O", 0.074, 0.3581, 0.9175], ["O", 0.6994, 0.3555, 0.9631], ["La", 0.6797, 0.5347, 0.6597], ["O", 0.4839, 0.9924, 0.625], ["O", 0.6231, 0.8191, 0.8989], ["O", 0.8368, 0.423, 0.8378], ["Nb", 0.0427, 0.1779, 0.9376], ["O", 0.9073, 0.0761, 0.9086], ["La", 0.3306, 0.028, 0.8341], ["O", 0.8697, 0.1668, 0.9592], ["O", 0.9743, 0.059, 0.7708], ["O", 0.5396, 0.1594, 0.9228], ["Nb", 0.535, 0.3041, 0.9437], ["Nb", 0.0689, 0.1188, 0.8383], ["O", 0.7676, 0.5574, 0.7064], ["O", 0.8984, 0.9371, 0.6842], ["La", 0.637, 0.3061, 0.8734], ["O", 0.1088, 0.6211, 0.803], ["La", 0.3078, 0.8268, 0.6525], ["O", 0.9621, 0.2392, 0.8186], ["O", 0.1442, 0.3973, 0.6892], ["O", 0.5427, 0.413, 0.8394], ["O", 0.0364, 0.0324, 0.9603], ["La", 0.85, 0.8541, 0.881], ["Nb", 0.9119, 0.1847, 0.7809], ["O", 0.4963, 0.4943, 0.6285], ["O", 0.8, 0.1948, 0.6891], ["O", 0.1387, 0.2895, 0.8573], ["O", 0.387, 0.475, 0.7942], ["La", 0.6705, 0.2198, 0.7257], ["O", 0.3665, 0.1611, 0.962], ["O", 0.5628, 0.4207, 0.9119], ["O", 0.1947, 0.6554, 0.9162], ["O", 0.1209, 0.7719, 0.6239], ["O", 0.1039, 0.3396, 0.7695], ["O", 0.3358, 0.9189, 0.789], ["O", 0.6829, 0.3624, 0.6281], ["La", 0.5764, 0.5225, 0.7393], ["O", 0.7477, 0.7818, 0.7426], ["O", 0.8057, 0.7029, 0.8445], ["O", 0.6697, 0.5679, 0.7909], ["La", 0.1863, 0.466, 0.8165], ["O", 0.3574, 0.533, 0.9138], ["Nb", 0.2062, 0.5244, 0.9392], ["La", 0.0193, 0.8851, 0.6494], ["La", 0.2184, 0.9905, 0.9236], ["O", 0.8691, 0.477, 0.8939], ["O", 0.2236, 0.7222, 0.7497], ["La", 0.3237, 0.9258, 0.7188], ["O", 0.1566, 0.052, 0.6162], ["O", 0.6515, 0.8674, 0.9614], ["O", 0.3981, 0.55, 0.8487], ["O", 0.1428, 0.5565, 0.8576], ["O", 0.0544, 0.5161, 0.963], ["O", 0.3889, 0.165, 0.8751], ["O", 0.7261, 0.0279, 0.7899], ["La", 0.3646, 0.7008, 0.8791], ["La", 0.8405, 0.8159, 0.795], ["O", 0.177, 0.9714, 0.7447], ["La", 0.9424, 0.7978, 0.7211], ["La", 0.6953, 0.3613, 0.7983], ["O", 0.1371, 0.8441, 0.685]]}, "structure_after_r2scan": {"lattice_angstrom": [[9.567, 5.524, 0.0], [-9.567, 5.524, 0.0], [0.0, 0.0, 47.704]], "sites_fractional": [["Ga", 0.9998, 0.5041, 0.5823], ["Ga", 0.1618, 0.8292, 0.5882], ["Ga", 0.0213, 0.0121, 0.5857], ["Ga", 0.1659, 0.338, 0.5917], ["Ga", 0.3342, 0.6662, 0.5891], ["Ga", 0.3113, 0.1553, 0.5879], ["Ga", 0.4932, 0.4945, 0.5909], ["Ga", 0.6683, 0.8331, 0.5821], ["Ga", 0.4968, 0.0011, 0.5875], ["Ga", 0.664, 0.3368, 0.5899], ["Ga", 0.8335, 0.6746, 0.59], ["Ga", 0.8328, 0.1673, 0.5908], ["N", 0.1694, 0.6667, 0.5735], ["N", 0.3278, 0.9971, 0.5744], ["N", 0.1674, 0.1834, 0.5714], ["N", 0.3325, 0.5006, 0.5754], ["N", 0.5016, 0.8352, 0.5745], ["N", 0.4908, 0.3254, 0.5766], ["N", 0.6621, 0.6623, 0.575], ["N", 0.8402, 0.0018, 0.5763], ["N", 0.6674, 0.1696, 0.5757], ["N", 0.832, 0.506, 0.5754], ["N", 0.9984, 0.8344, 0.5738], ["N", 0.9969, 0.3344, 0.5757], ["Ga", 0.1685, 0.6679, 0.5331], ["Ga", 0.3324, 1.0, 0.5339], ["Ga", 0.1678, 0.1699, 0.5323], ["Ga", 0.3328, 0.499, 0.5349], ["Ga", 0.4984, 0.8332, 0.5333], ["Ga", 0.4979, 0.3318, 0.5351], ["Ga", 0.6655, 0.6638, 0.5337], ["Ga", 0.836, 0.0021, 0.5338], ["Ga", 0.6671, 0.1677, 0.5347], ["Ga", 0.8317, 0.5007, 0.5338], ["Ga", 0.9996, 0.8328, 0.5336], ["Ga", 0.0008, 0.332, 0.5342], ["N", 0.0, 0.5, 0.5203], ["N", 0.1667, 0.8333, 0.5203], ["N", 0.0, 0.0, 0.5203], ["N", 0.1667, 0.3333, 0.5203], ["N", 0.3333, 0.6667, 0.5203], ["N", 0.3333, 0.1667, 0.5203], ["N", 0.5, 0.5, 0.5203], ["N", 0.6667, 0.8333, 0.5203], ["N", 0.5, 0.0, 0.5203], ["N", 0.6667, 0.3333, 0.5203], ["N", 0.8333, 0.6667, 0.5203], ["N", 0.8333, 0.1667, 0.5203], ["Ga", 0.0, 0.5, 0.4793], ["Ga", 0.1667, 0.8333, 0.4793], ["Ga", 0.0, 0.0, 0.4793], ["Ga", 0.1667, 0.3333, 0.4793], ["Ga", 0.3333, 0.6667, 0.4793], ["Ga", 0.3333, 0.1667, 0.4793], ["Ga", 0.5, 0.5, 0.4793], ["Ga", 0.6667, 0.8333, 0.4793], ["Ga", 0.5, 0.0, 0.4793], ["Ga", 0.6667, 0.3333, 0.4793], ["Ga", 0.8333, 0.6667, 0.4793], ["Ga", 0.8333, 0.1667, 0.4793], ["N", 0.1667, 0.6667, 0.4659], ["N", 0.3333, 1.0, 0.4659], ["N", 0.1667, 0.1667, 0.4659], ["N", 0.3333, 0.5, 0.4659], ["N", 0.5, 0.8333, 0.4659], ["N", 0.5, 0.3333, 0.4659], ["N", 0.6667, 0.6667, 0.4659], ["N", 0.8333, 1.0, 0.4659], ["N", 0.6667, 0.1667, 0.4659], ["N", 0.8333, 0.5, 0.4659], ["N", 0.0, 0.8333, 0.4659], ["N", 1.0, 0.3333, 0.4659], ["Ga", 0.1667, 0.6667, 0.4248], ["Ga", 0.3333, 1.0, 0.4248], ["Ga", 0.1667, 0.1667, 0.4248], ["Ga", 0.3333, 0.5, 0.4248], ["Ga", 0.5, 0.8333, 0.4248], ["Ga", 0.5, 0.3333, 0.4248], ["Ga", 0.6667, 0.6667, 0.4248], ["Ga", 0.8333, 1.0, 0.4248], ["Ga", 0.6667, 0.1667, 0.4248], ["Ga", 0.8333, 0.5, 0.4248], ["Ga", 0.0, 0.8333, 0.4248], ["Ga", 1.0, 0.3333, 0.4248], ["N", 0.0, 0.5, 0.4114], ["N", 0.1667, 0.8333, 0.4114], ["N", 0.0, 0.0, 0.4114], ["N", 0.1667, 0.3333, 0.4114], ["N", 0.3333, 0.6667, 0.4114], ["N", 0.3333, 0.1667, 0.4114], ["N", 0.5, 0.5, 0.4114], ["N", 0.6667, 0.8333, 0.4114], ["N", 0.5, 0.0, 0.4114], ["N", 0.6667, 0.3333, 0.4114], ["N", 0.8333, 0.6667, 0.4114], ["N", 0.8333, 0.1667, 0.4114], ["Ga", 0.0, 0.5, 0.3704], ["Ga", 0.1667, 0.8333, 0.3704], ["Ga", 0.0, 0.0, 0.3704], ["Ga", 0.1667, 0.3333, 0.3704], ["Ga", 0.3333, 0.6667, 0.3704], ["Ga", 0.3333, 0.1667, 0.3704], ["Ga", 0.5, 0.5, 0.3704], ["Ga", 0.6667, 0.8333, 0.3704], ["Ga", 0.5, 0.0, 0.3704], ["Ga", 0.6667, 0.3333, 0.3704], ["Ga", 0.8333, 0.6667, 0.3704], ["Ga", 0.8333, 0.1667, 0.3704], ["N", 0.1667, 0.6667, 0.357], ["N", 0.3333, 1.0, 0.357], ["N", 0.1667, 0.1667, 0.357], ["N", 0.3333, 0.5, 0.357], ["N", 0.5, 0.8333, 0.357], ["N", 0.5, 0.3333, 0.357], ["N", 0.6667, 0.6667, 0.357], ["N", 0.8333, 1.0, 0.357], ["N", 0.6667, 0.1667, 0.357], ["N", 0.8333, 0.5, 0.357], ["N", 0.0, 0.8333, 0.357], ["N", 1.0, 0.3333, 0.357], ["H", 0.3333, 1.0, 0.3356], ["H", 0.1667, 0.1667, 0.3356], ["H", 0.3333, 0.5, 0.3356], ["H", 0.5, 0.8333, 0.3356], ["H", 0.6667, 0.6667, 0.3356], ["H", 0.6667, 0.1667, 0.3356], ["H", 0.8333, 0.5, 0.3356], ["H", 0.0, 0.8333, 0.3356], ["H", 1.0, 0.3333, 0.3356], ["Ga", 0.0081, 0.5014, 0.9999], ["Ga", 0.1643, 0.8305, 0.9967], ["Ga", 0.0033, 0.0, 0.999], ["Ga", 0.1693, 0.3334, 0.0008], ["Ga", 0.3368, 0.6635, 0.0007], ["Ga", 0.3352, 0.1674, 0.0005], ["Ga", 0.4985, 0.4919, 0.0016], ["Ga", 0.6686, 0.8396, 0.9984], ["Ga", 0.4998, 0.9997, 0.0073], ["Ga", 0.6754, 0.3388, 0.0016], ["Ga", 0.8282, 0.6697, 0.9966], ["Ga", 0.8417, 0.167, 0.9975], ["N", 0.1728, 0.6705, 0.0131], ["N", 0.3308, 0.9974, 0.0132], ["N", 0.1696, 0.1664, 0.0136], ["N", 0.3349, 0.4971, 0.0147], ["N", 0.5006, 0.8332, 0.0141], ["N", 0.5044, 0.3286, 0.015], ["N", 0.6631, 0.6681, 0.0126], ["N", 0.8367, 0.0007, 0.0129], ["N", 0.6723, 0.1666, 0.0124], ["N", 0.8413, 0.5074, 0.0125], ["N", 0.999, 0.8318, 0.0121], ["N", 0.0007, 0.3325, 0.0137], ["Ga", 0.1675, 0.6678, 0.0538], ["Ga", 0.3303, 0.999, 0.0547], ["Ga", 0.1665, 0.1665, 0.0543], ["Ga", 0.3333, 0.4991, 0.0549], ["Ga", 0.5002, 0.8311, 0.0551], ["Ga", 0.5002, 0.3327, 0.0551], ["Ga", 0.667, 0.6673, 0.0536], ["Ga", 0.8342, 0.0001, 0.0536], ["Ga", 0.6699, 0.1685, 0.0547], ["Ga", 0.8357, 0.503, 0.0537], ["Ga", 0.9993, 0.8328, 0.0531], ["Ga", 1.0, 0.3333, 0.0542], ["N", 0.0, 0.5, 0.0679], ["N", 0.1667, 0.8333, 0.0679], ["N", 0.0, 0.0, 0.0679], ["N", 0.1667, 0.3333, 0.0679], ["N", 0.3333, 0.6667, 0.0679], ["N", 0.3333, 0.1667, 0.0679], ["N", 0.5, 0.5, 0.0679], ["N", 0.6667, 0.8333, 0.0679], ["N", 0.5, 0.0, 0.0679], ["N", 0.6667, 0.3333, 0.0679], ["N", 0.8333, 0.6667, 0.0679], ["N", 0.8333, 0.1667, 0.0679], ["Ga", 0.0, 0.5, 0.1089], ["Ga", 0.1667, 0.8333, 0.1089], ["Ga", 0.0, 0.0, 0.1089], ["Ga", 0.1667, 0.3333, 0.1089], ["Ga", 0.3333, 0.6667, 0.1089], ["Ga", 0.3333, 0.1667, 0.1089], ["Ga", 0.5, 0.5, 0.1089], ["Ga", 0.6667, 0.8333, 0.1089], ["Ga", 0.5, 0.0, 0.1089], ["Ga", 0.6667, 0.3333, 0.1089], ["Ga", 0.8333, 0.6667, 0.1089], ["Ga", 0.8333, 0.1667, 0.1089], ["N", 0.1667, 0.6667, 0.1223], ["N", 0.3333, 1.0, 0.1223], ["N", 0.1667, 0.1667, 0.1223], ["N", 0.3333, 0.5, 0.1223], ["N", 0.5, 0.8333, 0.1223], ["N", 0.5, 0.3333, 0.1223], ["N", 0.6667, 0.6667, 0.1223], ["N", 0.8333, 1.0, 0.1223], ["N", 0.6667, 0.1667, 0.1223], ["N", 0.8333, 0.5, 0.1223], ["N", 0.0, 0.8333, 0.1223], ["N", 1.0, 0.3333, 0.1223], ["Ga", 0.1667, 0.6667, 0.1633], ["Ga", 0.3333, 1.0, 0.1633], ["Ga", 0.1667, 0.1667, 0.1633], ["Ga", 0.3333, 0.5, 0.1633], ["Ga", 0.5, 0.8333, 0.1633], ["Ga", 0.5, 0.3333, 0.1633], ["Ga", 0.6667, 0.6667, 0.1633], ["Ga", 0.8333, 1.0, 0.1633], ["Ga", 0.6667, 0.1667, 0.1633], ["Ga", 0.8333, 0.5, 0.1633], ["Ga", 0.0, 0.8333, 0.1633], ["Ga", 1.0, 0.3333, 0.1633], ["N", 0.0, 0.5, 0.1767], ["N", 0.1667, 0.8333, 0.1767], ["N", 0.0, 0.0, 0.1767], ["N", 0.1667, 0.3333, 0.1767], ["N", 0.3333, 0.6667, 0.1767], ["N", 0.3333, 0.1667, 0.1767], ["N", 0.5, 0.5, 0.1767], ["N", 0.6667, 0.8333, 0.1767], ["N", 0.5, 0.0, 0.1767], ["N", 0.6667, 0.3333, 0.1767], ["N", 0.8333, 0.6667, 0.1767], ["N", 0.8333, 0.1667, 0.1767], ["Ga", 0.0, 0.5, 0.2178], ["Ga", 0.1667, 0.8333, 0.2178], ["Ga", 0.0, 0.0, 0.2178], ["Ga", 0.1667, 0.3333, 0.2178], ["Ga", 0.3333, 0.6667, 0.2178], ["Ga", 0.3333, 0.1667, 0.2178], ["Ga", 0.5, 0.5, 0.2178], ["Ga", 0.6667, 0.8333, 0.2178], ["Ga", 0.5, 0.0, 0.2178], ["Ga", 0.6667, 0.3333, 0.2178], ["Ga", 0.8333, 0.6667, 0.2178], ["Ga", 0.8333, 0.1667, 0.2178], ["N", 0.1667, 0.6667, 0.2312], ["N", 0.3333, 1.0, 0.2312], ["N", 0.1667, 0.1667, 0.2312], ["N", 0.3333, 0.5, 0.2312], ["N", 0.5, 0.8333, 0.2312], ["N", 0.5, 0.3333, 0.2312], ["N", 0.6667, 0.6667, 0.2312], ["N", 0.8333, 1.0, 0.2312], ["N", 0.6667, 0.1667, 0.2312], ["N", 0.8333, 0.5, 0.2312], ["N", 0.0, 0.8333, 0.2312], ["N", 1.0, 0.3333, 0.2312], ["H", 0.3333, 1.0, 0.2526], ["H", 0.1667, 0.1667, 0.2526], ["H", 0.3333, 0.5, 0.2526], ["H", 0.5, 0.8333, 0.2526], ["H", 0.6667, 0.6667, 0.2526], ["H", 0.6667, 0.1667, 0.2526], ["H", 0.8333, 0.5, 0.2526], ["H", 0.0, 0.8333, 0.2526], ["H", 1.0, 0.3333, 0.2526], ["O", 0.9454, 0.7289, 0.7642], ["La", 0.5726, 0.6496, 0.9372], ["O", 0.0908, 0.0201, 0.8566], ["La", 0.3224, 0.33, 0.8787], ["O", 0.0623, 0.8412, 0.8133], ["O", 0.4954, 0.4488, 0.9644], ["O", 0.7082, 0.1429, 0.8789], ["La", 0.4798, 0.8431, 0.7759], ["O", 0.3308, 0.3902, 0.7296], ["O", 0.5547, 0.1543, 0.8269], ["La", 0.6426, 0.1674, 0.6523], ["O", 0.3661, 0.7263, 0.6893], ["O", 0.4026, 0.8714, 0.8471], ["O", 0.3567, 0.6368, 0.9632], ["O", 0.1573, 0.8355, 0.9587], ["O", 0.4722, 0.0851, 0.6872], ["O", 0.2339, 0.1746, 0.8127], ["La", 0.9661, 0.6398, 0.85], ["O", 0.8265, 0.1508, 0.6285], ["La", 0.3377, 0.5175, 0.6599], ["La", 0.6052, 0.8389, 0.7076], ["La", 0.9444, 0.3274, 0.8752], ["O", 0.8264, 0.7103, 0.6273], ["O", 0.7989, 0.2805, 0.7653], ["O", 0.1557, 0.3319, 0.6294], ["La", 0.2207, 0.5249, 0.7298], ["O", 0.856, 0.9875, 0.8383], ["Nb", 0.5144, 0.5499, 0.8185], ["La", 0.2509, 0.2212, 0.7629], ["O", 0.7997, 0.6692, 0.9587], ["La", 0.9794, 0.2032, 0.6681], ["La", 0.95, 0.6202, 0.932], ["O", 0.5665, 0.6219, 0.6871], ["O", 0.4551, 0.6826, 0.7435], ["O", 0.5821, 0.7493, 0.8143], ["La", 0.6735, 0.0304, 0.9253], ["La", 0.6426, 0.005, 0.8385], ["O", 0.5153, 0.2898, 0.7562], ["O", 0.014, 0.8031, 0.8988], ["O", 0.1642, 0.3379, 0.9625], ["O", 0.5386, 0.9772, 0.7369], ["O", 0.3356, 0.6699, 0.6268], ["Nb", 0.1161, 0.765, 0.7811], ["O", 0.1778, 0.1752, 0.9155], ["O", 0.0665, 0.3544, 0.9165], ["O", 0.6905, 0.3514, 0.9627], ["La", 0.6771, 0.534, 0.6597], ["O", 0.4793, 0.9906, 0.6251], ["O", 0.6107, 0.8201, 0.8985], ["O", 0.81, 0.4193, 0.8378], ["Nb", 0.0311, 0.1745, 0.9373], ["O", 0.8945, 0.0771, 0.9085], ["La", 0.3082, 0.0172, 0.8338], ["O", 0.8605, 0.1652, 0.9591], ["O", 0.9841, 0.0691, 0.7862], ["O", 0.5198, 0.1452, 0.9249], ["Nb", 0.5252, 0.3011, 0.9434], ["Nb", 0.0548, 0.1137, 0.8294], ["O", 0.7018, 0.4594, 0.7045], ["O", 0.9222, 0.9673, 0.6833], ["La", 0.6225, 0.3023, 0.873], ["O", 0.0893, 0.6129, 0.802], ["La", 0.3055, 0.8283, 0.6549], ["O", 0.929, 0.2514, 0.8181], ["O", 0.1347, 0.4101, 0.6879], ["O", 0.5235, 0.4072, 0.8397], ["O", 0.0243, 0.0322, 0.9609], ["La", 0.8544, 0.8686, 0.8793], ["Nb", 0.8932, 0.1908, 0.7816], ["O", 0.4938, 0.491, 0.6287], ["O", 0.78, 0.1747, 0.6897], ["O", 0.1188, 0.2796, 0.8513], ["O", 0.3701, 0.4718, 0.7925], ["La", 0.6591, 0.2407, 0.7238], ["O", 0.3543, 0.1645, 0.962], ["O", 0.5441, 0.4089, 0.9111], ["O", 0.1943, 0.6561, 0.916], ["O", 0.1231, 0.7733, 0.6244], ["O", 0.0807, 0.3332, 0.7675], ["O", 0.3082, 0.9188, 0.7859], ["O", 0.6833, 0.3641, 0.6277], ["La", 0.5675, 0.5274, 0.7373], ["O", 0.7444, 0.7984, 0.7404], ["O", 0.7938, 0.7045, 0.845], ["O", 0.6526, 0.5613, 0.7906], ["La", 0.1711, 0.4651, 0.8155], ["O", 0.3477, 0.5242, 0.9127], ["Nb", 0.2024, 0.5207, 0.938], ["La", 0.0233, 0.8926, 0.6492], ["La", 0.2241, 0.9931, 0.9219], ["O", 0.8579, 0.4688, 0.894], ["O", 0.1954, 0.7226, 0.7474], ["La", 0.315, 0.9432, 0.7218], ["O", 0.1617, 0.0546, 0.6156], ["O", 0.6456, 0.8591, 0.961], ["O", 0.3771, 0.5383, 0.8477], ["O", 0.125, 0.547, 0.8573], ["O", 0.0498, 0.5155, 0.9622], ["O", 0.3675, 0.1458, 0.8771], ["O", 0.7155, 0.0199, 0.7884], ["La", 0.3535, 0.6932, 0.8775], ["La", 0.821, 0.8106, 0.7966], ["O", 0.1616, 0.0077, 0.7402], ["La", 0.953, 0.8437, 0.7215], ["La", 0.6671, 0.3491, 0.7983], ["O", 0.1277, 0.8453, 0.6855]]}, "definitions": "The barrier for holes is the channel's valence edge less the insulator's, and that for electrons is the insulator's conduction edge less the channel's. By our own rule, the glass's valence edge passes over one filled level for every 20 anions, which in oxides usually puts it 0.2 to 0.7 eV under the highest, and with nitrogen can put it further. Its conduction edge passes over up to as many empty levels that are spread over fewer than ten atoms.", "run_times": ["r²SCAN and HSE06 on the channel's crystal (4 atoms): 11 s on 16 vCPUs (Intel Xeon).", "melt, quench and vibrations of the glass with PET-MAD, 6 runs (92 atoms): 1,123 to 1,785 s each on 4 vCPUs (AMD EPYC, Intel Xeon).", "r²SCAN relaxation of the glass in the DFT code, 6 runs (92 atoms): 192 to 1,268 s each on 16 vCPUs (AMD EPYC, Intel Xeon).", "levels of the glass in the DFT code, once with HSE06 and twice with dielectric-dependent PBE0, 6 runs (92 atoms): 231 to 415 s each on 16 vCPUs (AMD EPYC, Intel Xeon).", "melt and quench of the insulator on the channel with PET-MAD, 10 runs (274 atoms): 575 to 4,287 s each on 16 vCPUs (AMD EPYC, Intel Xeon).", "r²SCAN relaxation of the stack in the DFT code, 10 runs (364 atoms): 432 to 1,181 s each on 16 vCPUs (AMD EPYC, Intel Xeon)."]}